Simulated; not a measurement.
{"series": "Loss of SiMe3 from La(SiMe3)Z2 as a radical, in the gas", "what_changes": "the ligand Z, which stays", "about": "These values are gathered from the members' own records, and the series may have further members that aren't given here. A pair of members is compared in the methods that have both. The methods disagree on it if two put it in opposite orders, each by more than any stated margin, and it's otherwise too close to tell if one is within that margin. Signs are counted likewise. A percentage is null where the mean size is within the margin. Agreement between methods doesn't show that they're right.", "quantities": [{"quantity": "the reaction's enthalpy at 298 K, in kJ/mol", "methods_and_checks": ["Single points, in Gaussian bases, on PBE0-D3(BJ) structures, with shared vibrational and spin–orbit terms. CCSD(T) is in a triple-zeta basis, with MP2's correction to quadruple zeta. A member may never have been made. The check that follows covers only the members that are marked as within it. On 30 measured transition metals' bond enthalpies (nearly all to F, Cl or methyl, and none of them to Zr or Hf), ωB97M-V is off by a mean of 18 kJ/mol (4.8%), and passes the marks that were set beforehand."]}, {"quantity": "the length of the bond that breaks, in Å", "methods_and_checks": ["Relaxed in PBE0-D3(BJ), in the DFT code. On 33 measured gas-phase bond lengths, PBE0-D3(BJ) is off by a mean of 0.009 Å (0.5%), and passes the marks that were set beforehand."], "members": [{"member": "LaCp2(SiMe3) (Z = Cp)", "PBE0-D3(BJ)": 3.045}, {"member": "La(SiMe3)3 (Z = SiMe3, trimethylsilyl)", "PBE0-D3(BJ)": 3.049}, {"member": "La(SiMe3)Cl2 (Z = Cl)", "PBE0-D3(BJ)": 2.868}]}]}